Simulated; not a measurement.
{"formula": "Ni5ZnTe", "space_group": "P4/mmm", "property": "relaxed structure and formation energy", "method": {"name": "r²SCAN", "program": "dft", "known_error": "On alloys and other crystals with few anions or none in our tests, it missed measured formation enthalpies by 0.05 eV per atom and volumes by 1.5% on average. Its competing phases and elements may have used any of our builds. Put on one zero, their energies agreed within 0.13 meV per atom in nine of ten, but about one magnetic run in fifty ended in another state."}, "notes": ["A learned potential took the relaxation's first steps, and DFT finished it. No distortion of lower symmetry was looked for, except any that an order of spins or orbitals brings, so the crystal may be unstable against one.", "The values with spin–orbit coupling rest on a further run, with no atom moved. All the others leave it out.", "The hull is built from a list of measured and predicted phases of these elements, in the same method. Most of those were relaxed by a learned potential and then loosely by DFT, which in a few left the potential's cell as it was.", "In our tests the cohesive energies of 22 transition metals missed by 0.4 eV per atom on average, and a compound carries its elements' errors in proportion.", "The states at the Fermi level are averaged over about 0.1 eV.", "A label such as Ni1 counts that element's sites, in the structure's order.", "Our list of phases has no other structure of this formula, so none was compared."], "values": {"formation_energy_eV_per_atom": -0.059, "energy_above_hull_meV_per_atom": 104, "cohesive_energy_eV_per_atom": 3.92, "band_gap_eV": 0.0, "states_at_fermi_level_per_eV_per_atom": 0.38, "unenhanced_sommerfeld_coefficient_mJ_per_K2_per_mol_of_atoms": 0.9, "density_g_per_cm3": 8.91, "volume_Å3_per_atom": 12.95, "magnetic_order": "none", "formation_energy_with_spin_orbit_eV_per_atom": -0.055, "band_gap_with_spin_orbit_eV": 0.0, "states_at_fermi_level_with_spin_orbit_per_eV_per_atom": 0.38, "dimensions_of_bonding": 3, "is_polar": false, "nearest_neighbours_Å": {"Ni–Ni": 2.48, "Ni–Zn": 2.48, "Ni–Te": 2.53}, "neighbours": {"Ni1": "8 Ni at 2.48 Å and 4 Zn at 2.56 Å [cuboctahedron]", "Ni2": "6 Ni (2 at 2.48 and 4 at 2.56 Å), 2 Zn at 2.48 Å and 2 Te at 2.53 Å", "Zn": "12 Ni (8 at 2.48 and 4 at 2.56 Å) [cuboctahedron]", "Te": "8 Ni at 2.53 Å [distorted TeNi₈ cube]"}, "shortest_distances_of_other_pairs_Å": {"Zn–Zn": 3.62}, "lowest_mixture_of_other_formulas": [{"formula": "Ni", "share_of_atoms": 0.714}, {"formula": "ZnTe", "space_group": "F-43m", "share_of_atoms": 0.286, "formation_energy_eV_per_atom": -0.568, "structure_is_from": "the Materials Project"}], "energy_above_that_mixture_meV_per_atom": 104}, "structure": {"cell": {"a": 3.619, "c": 6.918}, "sites": [["Ni", "1a", 0, 0, 0], ["Ni", "4i", 0, 0.5, 0.2453], ["Zn", "1c", 0.5, 0.5, 0], ["Te", "1b", 0, 0, 0.5]], "relaxed_in": "r²SCAN", "before_relaxation": {"source": "a calculated one from the Alexandria database", "space_group": "P4/mmm", "cell": {"a": 3.653, "c": 7.021}, "sites": [["Ni", "1a", 0, 0, 0], ["Ni", "4i", 0, 0.5, 0.2467], ["Zn", "1c", 0.5, 0.5, 0], ["Te", "1b", 0, 0, 0.5]]}}, "notes_on_the_results": {"notes": ["The formation energy is relative to ferromagnetic fcc Ni, hcp Zn and trigonal Te.", "No lower state came from starting with parallel spins."]}, "run_times": {"relaxation_and_ground_state": ["The learned potential PET-OMat, first guess at the structure, which DFT may not use (7 atoms): 10 s on 4 vCPUs (AMD EPYC).", "r²SCAN single point, 5 runs (7 atoms): from 7 s (384 k-points, light settings) to 18 s (384 k-points, spin-polarised, light settings) on 4 vCPUs (AMD EPYC), summing to 56 s.", "r²SCAN relaxation (7 atoms, 432 k-points, 6 steps): 17 s on 4 vCPUs (AMD EPYC).", "r²SCAN single point with band energies (7 atoms, 486 k-points, bands at 234 k-points): 28 s on 4 vCPUs (AMD EPYC).", "r²SCAN single point with density of states (7 atoms, 216 k-points, 1,728-point k-mesh for the density of states): 19 s on 4 vCPUs (AMD EPYC).", "r²SCAN+SOC single point with density of states (7 atoms, 216 k-points, 1,728-point k-mesh for the density of states): 15 s on 16 vCPUs (AMD EPYC).", "Together these used 13 vCPU-minutes."]}}